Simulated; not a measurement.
{"formula": "Ba2Cu2TeSeF2", "space_group": "P4mm", "property": "refractive index and optical absorption", "method": {"name": "r²SCAN by independent particles, moved to HSE06's gap, without excitons, local fields, phonons or spin–orbit coupling", "program": "dft", "known_error": "In our tests on 54 crystals with direct gaps over 1.2 eV, it missed the refractive index measured below the gap by 3% on average, while Abbe numbers were about a quarter too high, and absorption near the edge was often only half the measured."}, "notes": ["If p, d or f levels of Te form a band edge, spin–orbit coupling mixes them, which can brighten a weak or forbidden transition, though not one that parity forbids, and can shrink the spread between polarisations.", "The onsets share the error of HSE06's gap. In our tests on 80 compounds of Cu or Ag, HSE06 missed the measured gap by 0.35 eV on average, and was usually too narrow.", "The remaining notes are on the crystal's structure and ground state.", "r²SCAN puts Cu's and Ag's filled d levels too high, so such a compound's gap is typically 0.6 to 1.1 eV too narrow, and can close.", "With spin–orbit coupling a gap in r²SCAN is usually too narrow, so it needn't be nearer the real one than the gap without."], "caution": "Some of these results are doubtful; see the notes after them.", "structure": {"cell": {"a": 4.319, "c": 9.325}, "sites": [["Ba", "1a", 0, 0, 0], ["Ba", "1b", 0.5, 0.5, 0.3269], ["Cu", "2c", 0.5, 0, 0.6851], ["Te", "1a", 0, 0, 0.5212], ["Se", "1b", 0.5, 0.5, 0.8331], ["F", "2c", 0.5, 0, 0.1657]], "relaxed_in": "r²SCAN", "starting_structure": "a calculated one from the Open Quantum Materials Database"}, "values": {"refractive_index_at_long_wavelengths": 2.38, "electronic_permittivity": 5.68, "refractive_index_at_589_nm": 2.56, "refractive_index_at_589_nm_by_polarisation": {"across c": 2.64, "along c": 2.4}, "birefringence_at_long_wavelengths": 0.156, "birefringence_at_589_nm": 0.237, "abbe_number": null, "onset_of_direct_absorption_at_1_per_μm_eV": 2.72, "onset_above_band_gap_eV": 0.49, "onset_of_direct_absorption_at_10_per_μm_eV": 3.31, "direct_absorption_at_589_nm_per_μm": 0, "efficiency_of_an_ideal_solar_cell_0.5_μm_thick_by_direct_absorption_percent": 9.1}, "ground_state": {"method": "r²SCAN", "program": "dft", "energy_above_hull_meV_per_atom": 7, "magnetic_order": "none"}, "notes_on_the_results": {"notes": ["Every transition is moved up by 0.75 eV, which makes the least direct gap 2.23 eV, as in HSE06. That is also its band gap.", "The transition across r²SCAN's least direct gap, at Γ, is weak: its Kane energy 2|p|²/m is 0.06 eV, as a mean over polarisations (0.09 across c and 0.00 along c). That is summed over the 2 transitions within about 0.03 eV of the lowest. The first transition at that point whose mean Kane energy is 1 eV or more lies 0.43 eV higher.", "Direct absorption that is under 1 per μm, but can still matter in a thick piece, begins at the least direct gap of 2.23 eV.", "Some polarisation reaches 1 per μm at 2.69 eV, and at 3.26 eV all of them do, a spread of 0.57 eV. By axis, it is first reached at 2.69 eV across c and 3.26 eV along c.", "Up to 9 eV, the mean ε₂, smoothed, has peaks of 7.6 at 4.1 eV, 7.1 at 5.2 eV, 9.0 at 7.1 eV and 6.2 at 8.1 eV.", "The mean index rises by 0.1756 from 656 to 486 nm, for an Abbe number of 8.9, which doesn't count, since the crystal absorbs at or near those wavelengths.", "Sunlight (AM1.5G) offers 10.1 mA/cm² above the band gap of 2.23 eV, of which a film 500 nm thick on a mirror, with no reflection at its front, absorbs 5.2. With only the radiative loss of a perfect absorber with that gap, a film's efficiency would be 9.1%.", "Spin–orbit coupling, which is left out, narrows the least direct gap by 0.17 eV, and may move the onsets by as much. The absorption at 589 nm could then be much stronger."]}, "run_times": {"this_property": ["HSE06 single point with band energies (8 atoms, 147 k-points, bands at 2 k-points): 39 s on 16 vCPUs (AMD EPYC).", "r²SCAN single point with independent-particle optics, 2 runs (8 atoms, 100 k-points): 18 s (1 k-point for the optics, 23 empty bands) and 2.2 min (44 empty bands) on 4 vCPUs (AMD EPYC).", "Together these used 20 vCPU-minutes."]}}